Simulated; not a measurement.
{"formula": "Mn11Pd21", "space_group": "P4/mmm", "property": "magnetic moments under pressure", "method": {"name": "r²SCAN, from cells of slightly less and more volume with the shape and atoms relaxed, at 0 K", "program": "dft", "known_error": "In our tests of r²SCAN on three strongly magnetic metals, the net moment's fall with pressure was within 12% of the measured one in two of them, but three times too small in YFe₂, and in 29 crystals whose d ln m/d ln V was 1 or more, another meta-GGA found no magnetic order in half, and typically differed by a factor of two in the rest."}, "notes": ["r²SCAN can give V, Cr or Mn moments that are too large, or that the real metal lacks, and may then make it far too soft. In one test, on ten metals in which a third or more of the atoms were of those elements and had at least 1 μB, three bulk moduli were 24 to 43% below the measured ones, and the rest within 18%.", "The remaining notes are on the crystal's structure and ground state.", "r²SCAN can give a metal moments that are too large, or that the real one lacks, and can choose the wrong order.", "r²SCAN's large moments on Mn made several metals' volumes over 5% too large in our tests."], "values": {"log_moment_slope_with_log_volume": 0.29, "hydrostatic_bulk_modulus_GPa": 151}, "structure": {"cell": {"a": 7.974, "c": 7.47}, "sites": [["Mn", "1a", 0, 0, 0], ["Mn", "2e", 0, 0.5, 0.5], ["Mn", "4j", 0.2572, 0.2572, 0], ["Mn", "4k", 0.2473, 0.2473, 0.5], ["Pd", "1b", 0, 0, 0.5], ["Pd", "1c", 0.5, 0.5, 0], ["Pd", "1d", 0.5, 0.5, 0.5], ["Pd", "2f", 0, 0.5, 0], ["Pd", "8s", 0.249, 0, 0.247], ["Pd", "8t", 0.2469, 0.5, 0.258]], "relaxed_in": "r²SCAN", "starting_structure": "a calculated one from the Materials Project"}, "ground_state": {"method": "r²SCAN", "program": "dft", "energy_above_hull_meV_per_atom": 22, "magnetic_order": "ferrimagnetic"}, "notes_on_the_results": {"notes": ["With 2% less and more volume (steps of 0.02 in ln V), and the shape and atoms relaxed, in the same magnetic order, the pressure changes by +3.18 and −2.88 GPa, which is a bulk modulus of 151 GPa. Each 1% of volume changes a by 0.39% and c by 0.22%.", "The integral of the spin density's size, which is 1.57 μB per atom, changes by −0.57% when squeezed and by +0.57% when stretched, so d ln m/d ln V is 0.29. The net moment changes by −0.088 and +0.082 μB per formula unit."]}, "run_times": {"this_property": ["r²SCAN relaxation in a fixed cell, 5 runs (32 atoms, 200 k-points, spin-polarised): from 83 s (1 step) to 2.0 min (3 steps) on 16 vCPUs (AMD EPYC), summing to 8.2 min."]}}